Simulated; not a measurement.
{"formula": "CoB2O4", "space_group": "C2/c", "property": "magnetic ordering temperature, exchange couplings and magnons", "method": {"name": "r²SCAN+U (U = 2.3 eV on Co) fit to collinear orders' energies, with a classical Monte Carlo", "program": "The DFT code and UppASD 6.0.2", "known_error": "On oxides and fluorides with a U it was mostly too low, and came within a quarter of the measured ordering temperature for 7 of 9 in our first test but only 1 of 11 in a second, where it gave 0.1 to 2 times the measured one, and it was far too high for a ferromagnetic iodide."}, "notes": ["The couplings are from the energies of collinear orders, with the relaxed crystal held. 16 runs were made, in cells of up to 28 atoms. The k-meshes have 40 to 80 points.", "The magnons are from linear spin-wave theory without anisotropy.", "The Curie–Weiss temperature is much rougher than an ordering temperature, and can have the wrong sign where couplings compete.", "A coupling's neighbours are the number of such pairs that an atom of its first site has, on average.", "With the same couplings, quantum spins S would have mean-field and Curie–Weiss temperatures (S + 1)/S times as large as these classical ones.", "With a U the couplings and magnons may still be too strong. Classical spins order too low, which can hide that in the temperature.", "The remaining notes are on the crystal's structure and ground state.", "In our tests on oxides, the gap in r²SCAN with a U missed measured ones by 0.5 eV on average, and was about as often too wide as too narrow.", "r²SCAN+U can choose the wrong magnetic order, or give one to a crystal that really has none."], "values": {"neel_temperature_K": 30, "mean_field_temperature_K": 45, "curie_weiss_temperature_K": 1.8, "model_keeps_the_order": true, "magnon_bandwidth_meV": 12, "fastest_magnon_speed_km_per_s": 2.8, "slowest_magnon_speed_km_per_s": 1.3, "mean_spins_with_what_they_induce_μB": {"Co": 3.0}, "chief_couplings": [{"pair": "Co–Co", "distance_Å": 2.83, "neighbours": 2, "spins": "parallel", "J_meV": 3.13}, {"pair": "Co–Co", "distance_Å": 4.45, "neighbours": 2, "spins": "parallel", "J_meV": 0.08}, {"pair": "Co–Co", "distance_Å": 4.62, "neighbours": 2, "spins": "opposed", "J_meV": 0.05}, {"pair": "Co–Co", "distance_Å": 5.46, "neighbours": 4, "spins": "opposed", "J_meV": -1.1}, {"pair": "Co–Co", "distance_Å": 5.62, "neighbours": 2, "spins": "parallel", "J_meV": -0.22}, {"pair": "Co–Co", "distance_Å": 5.87, "neighbours": 2, "spins": "opposed", "J_meV": -0.62}]}, "structure": {"cell": {"a": 9.354, "b": 5.616, "c": 4.429, "beta": 108.42}, "sites": [["Co", "4e", 0, 0.1568, 0.25], ["B", "8f", 0.1865, 0.3922, 0.875], ["O", "8f", 0.139, 0.4131, 0.533], ["O", "8f", 0.1448, 0.1527, 0.9781]], "relaxed_in": "r²SCAN+U (U = 2.3 eV on Co)", "starting_structure": "a calculated one from the Materials Project"}, "ground_state": {"method": "r²SCAN+U", "program": "dft", "energy_above_hull_meV_per_atom": 47, "magnetic_order": "antiferromagnetic"}, "notes_on_the_results": {"notes": ["They are fitted to E = −Σ J e·e over pairs of unit vectors, so a positive J favours parallel spins. There are 7 couplings, out to 5.9 Å, which take in those of longer bonds. Of the couplings, 1 is too small to tell from none, and taken as none. The fit misses the energies by 0.01 meV per spin, where those energies span 11 meV per spin.", "All of one atom's couplings add up to: Co +11.5 meV. In such a sum each counts as positive where it favours this order. In the model, parallel spins lie 5.5 meV per spin above this order, with the structure held.", "In the model this order is stable against every small turn, so no spiral, canting or other order lies lower."]}, "run_times": {"this_property": ["r²SCAN+U single point, 5 runs (spin-polarised): from 21 s (14 atoms, 80 k-points) to 57 s (28 atoms, 40 k-points) on 4 vCPUs (Intel Xeon), summing to 3.4 min.", "r²SCAN+U single point, 11 runs (28 atoms, spin-polarised): from 8 s (40 k-points) to 21 s (48 k-points) on 16 vCPUs (AMD EPYC), summing to 1.9 min.", "UppASD, classical Heisenberg Monte Carlo temperature scan with the model's ground state and spin waves (4 spins and 28 couplings per cell, supercells of some thousands of spins): 15 s on 16 vCPUs (Intel Xeon).", "Together these used 49 vCPU-minutes."]}}